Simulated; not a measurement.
{"formula": "(NH4)3Zr2(SO4)F9·2H2O", "space_group": "C2/m", "property": "band gap", "method": {"name": "HSE06, without phonons or spin–orbit coupling, but for the values that name the coupling", "program": "dft"}, "notes": ["HSE06's band edges were sought on its k-mesh, at points where the ground state's bands lie at or near their edges, and where its own levels pointed to a narrower gap. So a place that symmetry doesn't fix is usually taken from those bands, and is only rough.", "Coordinates of k are in the reciprocal axes of the conventional cell."], "values": {"band_gap_eV": 6.33, "gap_type": "indirect, but nearly direct", "valence_top_at": "zone-boundary point k = (1, 0, −0.5)", "conduction_bottom_at": "near k = (0, 0.48, 0.5)", "least_direct_gap_eV": 6.34, "least_direct_gap_at": "zone-boundary point k = (1, 0, −0.5)", "band_gap_with_spin_orbit_eV": 6.33}, "structure": {"cell": {"a": 12.12, "b": 10.048, "c": 11.831, "beta": 116.72}, "sites": [["N", "4g", 0, 0.1821, 0], ["N", "4i", 0.3122, 0, 0.7107], ["N", "4i", 0.3287, 0, 0.3455], ["H", "4i", 0.3679, 0, 0.6663], ["H", "4i", 0.3717, 0, 0.4423], ["H", "4i", 0.363, 0, 0.8065], ["H", "4i", 0.3952, 0, 0.3152], ["H", "8j", 0.0392, 0.2394, 0.0793], ["H", "8j", 0.0688, 0.1239, 0.9967], ["H", "8j", 0.0964, 0.3347, 0.8235], ["H", "8j", 0.1712, 0.1949, 0.8474], ["H", "8j", 0.2265, 0.4171, 0.6862], ["H", "8j", 0.2437, 0.4178, 0.3165], ["Zr", "8j", 0.0648, 0.1796, 0.387], ["S", "4i", 0.2964, 0, 1.0005], ["O", "4i", 0.1826, 0, 0.0173], ["O", "4i", 0.4061, 0, 0.1286], ["O", "8j", 0.0919, 0.2418, 0.7958], ["O", "8j", 0.1978, 0.3791, 0.0682], ["F", "4f", 0.25, 0.25, 0.5], ["F", "4i", 0.0305, 0, 0.706], ["F", "4i", 0.1734, 0, 0.4578], ["F", "8j", 0.048, 0.3732, 0.4023], ["F", "8j", 0.1004, 0.1666, 0.5829], ["F", "8j", 0.1398, 0.1868, 0.2667]], "relaxed_in": "r²SCAN+rVV10", "starting_structure": "a calculated one from the Materials Project"}, "ground_state": {"method": "r²SCAN+rVV10", "program": "dft", "energy_above_hull_meV_per_atom": 0, "band_gap_eV": 5.01, "magnetic_order": "none"}, "notes_on_the_results": {"notes": ["Spin–orbit coupling doesn't change the gap in r²SCAN on this structure, and so is taken not to change HSE06's."], "on_the_method": {"known_error": "In our tests on 19 crystals other than halides to which it gave over 6 eV, HSE06 missed the measured gap, mostly an edge of absorption, by 0.65 eV on average, and was usually too narrow."}}, "run_times": {"this_property": ["HSE06 single point with band energies (74 atoms, 9 k-points, bands at 6 k-points): 44 s on 16 vCPUs (AMD EPYC).", "r²SCAN single point, 2 runs (74 atoms): 9 s (18 k-points) and 22 s (60 k-points) on 16 vCPUs (AMD EPYC).", "r²SCAN single point with band energies, 2 runs (74 atoms, 18 k-points): 22 s (bands at 41 k-points) and 29 s (bands at 58 k-points) on 16 vCPUs (AMD EPYC).", "r²SCAN+SOC single point with band energies (74 atoms, 18 k-points, with a search for the band edges over many further k-points): 55 s on 16 vCPUs (AMD EPYC).", "Together these used 48 vCPU-minutes.", "Of these, the runs added for a study of the band edges with spin–orbit coupling (methods run: r²SCAN, r²SCAN+SOC) used 37 vCPU-minutes.", "A calculation may also rest on runs that weren't added for it."]}}